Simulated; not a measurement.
{"material": "ScSi on BeTe(001)", "family": "semiconductors under one contact", "design": {"semiconductor": "BeTe", "face": "(001)", "contact": "ScSi"}, "name": "ScSi on BeTe(001)", "semiconductor": "BeTe", "semiconductor_face": "(001)", "contact": "ScSi", "contact_structure": "CrB type", "contact_space_group": "Cmcm", "spin": "none, so any magnetic order is left out", "terminating_element": null, "segregated_element": null, "method": "Periodic cells of alternating semiconductor and contact, each with two interfaces and its own orientation of the contact, which takes the strain. The learned potential PET-MAD chose each cell's endings and arrangement. Our DFT code then relaxed all but the semiconductor's middle in r²SCAN (PAW, 480 eV). A barrier joins r²SCAN's Fermi level to the bulk's HSE06 band edges through the electrostatic potential in that middle, with spin–orbit coupling in the valence edge. It and the interface energy are means of the cell's two interfaces. The interface energy is against the bulk semiconductor and the strained contact, whose strain energy is the learned potential's, at the chemical potentials given, which are in the middle of any range that is left free, and against the pure element for any added atoms. That with no reservoir has each cell at the potentials that favour it least, of those that the two crystals allow. A relaxation has settled once its forces are under 0.12 eV/Å and the next step promises under 0.03 eV, or once they are under 0.35 eV/Å and two steps have gained under 0.03 eV.", "check_against_measurements": {"summary": "The calculated electron barriers were compared with 84 published values, for cleanly laid metals and a few silicides on 16 semiconductors, and their difference between two semiconductors under one contact was 0.42 eV off (root mean square), or 0.38 eV without two partly finished cases. Diamond, SiC, GaN and ZnO were then set aside, as their barriers had been 0.6 to 1.2 eV off in separate checks of changing the contact, and on the other eleven it was 0.30 eV off, against 0.58 eV for predicting none, with barriers that were 0.16 eV too low on average, and nearly 0.4 eV on ZnS, ZnTe and CdTe. The difference between two contacts on one III–V crystal was worse than predicting none, and so was that between two nitrides or other such compounds on Si or Ge. On Ge, counting a later comparison, six of the seven contacts that were calculated under 0.35 eV measure 0.49 to 0.60. The ordered alloys, InAs, GaSb, AlSb, AlP, BP, BAs, BeTe, CdSe, the polar faces of CdS, compound contacts on any of these but Si and Ge, hole barriers, interface energies and the effect of changing the face are unchecked.", "properties": {"electron barrier": {"bar": "missed, with an error in a change of 0.42 eV, against a bar of 0.40 and 1.50 for predicting no change, once two partly finished cases are counted", "least_change_taken_as_resolved": "0.45 eV"}}, "failed": {"a barrier's change between two contacts on one III–V crystal": "an error in a change of 0.22 eV, against a bar of 0.40 and 0.17 for predicting no change", "a barrier's change between two nitrides or other such compounds on Si or Ge": "an error in a change of 0.36 eV, against a bar of 0.40 and 0.26 for predicting no change"}}, "notes": ["every interface is clean and at 0 K; the search lets the outer 3 to 4 Å of each crystal mix, which for a reactive metal can take up most or all of the contact, as that may be only 11 Å thick", "the search is short and can miss the lowest arrangement, and the barriers have no image lowering or band bending", "the k-mesh is shifted to leave out the zone's centre, so states at a band's very edge aren't sampled; a negative barrier means that the Fermi level lies in the band, and its size is rough", "VASP supplied the band edges' small steps from the k-mesh to the true extrema, and the spin–orbit shift"], "caution": "Some of these results are doubtful; see the notes after them.", "electron_barrier_eV": 1.37, "hole_barrier_eV": 1.04, "hse06_band_gap_eV": 2.41, "interface_energy_J_per_m2": 0.25, "interface_energy_with_no_reservoir_J_per_m2": 1.19, "values_are": "means over the cells", "cells_without_a_result": 0, "barrier_standard_error_eV": 0.21, "barrier_standard_error_is": "from the difference between a cell's two interfaces", "chemical_potentials_against_the_elements_eV": {"Be": -0.47, "Te": -0.47, "Sc": -0.89, "Si": -0.89}, "cells": [{"contact_face": "(021)", "contact_strains_percent": [0.3, -2.5], "area_angstrom2": 96.1, "formula": "Be48Sc41Si32Te54", "electron_barrier_eV": 1.32, "hole_barrier_eV": 1.09, "interface_energy_J_per_m2": 0.03, "k_mesh": [4, 2, 1], "largest_force_eV_per_angstrom": 0.066, "relaxation_settled": true, "thickest_mixed_layer_angstrom": 1.6, "contact_atoms": 73, "contact_atoms_over_3.6_angstrom_from_the_semiconductors": 54, "structure_from_the_learned_potential": {"lattice_angstrom": [[8.005, 0.0, 0.0], [0.0, 12.007, 0.0], [2.004, -5.495, 39.052]], "species": ["Sc", "Sc", "Sc", "Sc", "Sc", "Sc", "Sc", "Sc", "Si", "Si", "Si", "Si", "Si", "Si", "Si", "Si", "Sc", "Sc", "Sc", "Sc", "Sc", "Sc", "Sc", "Sc", "Be", "Te", "Te", "Te", "Te", "Te", "Te", "Sc", "Be", "Be", "Be", "Be", "Be", "Te", "Te", "Te", "Te", "Te", "Te", "Be", "Be", "Be", "Be", "Be", "Be", "Te", "Te", "Te", "Te", "Te", "Te", "Be", "Be", "Be", "Be", "Be", "Be", "Te", "Te", "Te", "Te", "Te", "Te", "Be", "Be", "Be", "Be", "Be", "Be", "Te", "Te", "Te", "Te", "Te", "Te", "Be", "Be", "Be", "Be", "Be", "Be", "Te", "Te", "Te", "Te", "Te", "Te", "Be", "Be", "Be", "Be", "Be", "Be", "Te", "Te", "Te", "Te", "Te", "Te", "Be", "Be", "Be", "Be", "Be", "Be", "Te", "Te", "Te", "Te", "Te", "Te", "Be", "Be", "Be", "Be", "Be", "Be", "Te", "Te", "Te", "Te", "Te", "Te", "Sc", "Sc", "Sc", "Sc", "Sc", "Sc", "Sc", "Sc", "Si", "Si", "Si", "Si", "Si", "Si", "Si", "Si", "Sc", "Sc", "Sc", "Sc", "Sc", "Sc", "Sc", "Sc", "Si", "Si", "Si", "Si", "Si", "Si", "Si", "Si", "Sc", "Sc", "Sc", "Sc", "Sc", "Sc", "Sc", "Sc", "Si", "Si", "Si", "Si", "Si", "Si", "Si", "Si"], "cartesian_positions_angstrom": [[1.985, 11.452, -16.759], [6.004, 11.453, -16.754], [7.997, 5.471, -16.672], [3.991, 5.471, -16.671], [7.997, 2.196, -16.56], [3.988, 2.196, -16.55], [1.995, 8.169, -16.548], [5.993, 8.17, -16.545], [7.998, 9.704, -15.473], [3.993, 9.703, -15.449], [1.988, 3.698, -15.402], [5.991, 3.712, -15.408], [8.008, 0.004, -14.879], [3.981, 0.011, -14.844], [1.993, 6.045, -14.762], [5.994, 6.045, -14.739], [6.006, 1.513, -13.841], [1.973, 1.522, -13.743], [3.988, 7.577, -13.706], [8.008, 7.572, -13.702], [3.983, 4.244, -13.659], [7.994, 4.252, -13.652], [1.954, 10.314, -13.662], [6.036, 10.316, -13.656], [3.994, 11.895, -12.678], [7.872, 1.933, -11.664], [4.152, 2.001, -11.597], [0.009, 9.746, -11.479], [3.986, 9.79, -11.452], [3.95, 5.926, -11.232], [0.031, 5.934, -11.228], [1.936, 3.709, -11.005], [6.051, 9.918, -9.986], [6.077, 1.959, -9.921], [1.94, 10.069, -9.889], [5.994, 5.921, -9.852], [1.994, 6.155, -9.718], [2.002, 0.11, -8.671], [6.014, 11.94, -8.606], [6.001, 7.969, -8.509], [6.013, 3.929, -8.487], [1.998, 8.124, -8.436], [2.006, 4.111, -8.301], [3.933, 11.976, -7.188], [0.076, 11.979, -7.178], [4.018, 8.033, -7.046], [7.985, 8.03, -7.045], [4.055, 3.987, -6.995], [7.964, 3.99, -6.992], [4.005, 1.954, -5.682], [4.02, 6.018, -5.651], [4.009, 10.028, -5.676], [-0.0, 1.956, -5.678], [-0.015, 6.018, -5.649], [-0.005, 10.027, -5.674], [6.004, 10.006, -4.245], [6.004, 2.001, -4.245], [6.004, 6.004, -4.245], [2.001, 10.006, -4.245], [2.001, 2.001, -4.245], [2.001, 6.004, -4.245], [6.004, 12.007, -2.83], [6.004, 4.002, -2.83], [6.004, 8.005, -2.83], [2.001, 12.007, -2.83], [2.001, 4.002, -2.83], [2.001, 8.005, -2.83], [0.0, 8.005, -1.415], [0.0, 0.0, -1.415], [0.0, 4.002, -1.415], [4.002, 8.005, -1.415], [4.002, 0.0, -1.415], [4.002, 4.002, -1.415], [0.0, 10.006, 0.0], [0.0, 2.001, 0.0], [0.0, 6.004, 0.0], [4.002, 10.006, 0.0], [4.002, 2.001, 0.0], [4.002, 6.004, 0.0], [2.001, 6.004, 1.415], [2.001, 10.006, 1.415], [2.001, 2.001, 1.415], [6.004, 6.004, 1.415], [6.004, 10.006, 1.415], [6.004, 2.001, 1.415], [2.001, 8.005, 2.83], [2.001, 12.007, 2.83], [2.001, 4.002, 2.83], [6.004, 8.005, 2.83], [6.004, 12.007, 2.83], [6.004, 4.002, 2.83], [4.002, 4.002, 4.245], [4.002, 8.005, 4.245], [4.002, 0.0, 4.245], [8.005, 4.002, 4.245], [8.005, 8.005, 4.245], [8.005, 0.0, 4.245], [4.001, 5.985, 5.665], [4.002, 10.009, 5.663], [4.0, 2.014, 5.67], [-0.001, 5.985, 5.665], [-0.001, 10.009, 5.663], [8.003, 2.014, 5.67], [2.0, 10.016, 7.067], [1.999, 5.976, 7.067], [6.002, 10.016, 7.068], [6.001, 5.976, 7.068], [6.001, 2.017, 7.078], [1.998, 2.017, 7.078], [6.003, 7.98, 8.443], [2.001, 7.98, 8.442], [2.0, 0.027, 8.483], [6.002, 0.027, 8.483], [1.992, 3.996, 8.565], [5.995, 3.996, 8.566], [8.004, 7.968, 9.823], [4.001, 7.968, 9.823], [-0.002, 0.028, 9.881], [4.0, 0.028, 9.881], [3.991, 4.015, 9.98], [7.993, 4.015, 9.98], [0.02, 9.98, 11.157], [4.022, 9.98, 11.157], [-0.003, 6.081, 11.379], [4.0, 6.081, 11.379], [3.999, 1.945, 11.434], [-0.003, 1.945, 11.434], [3.994, 11.656, 13.458], [7.996, 11.656, 13.458], [5.999, 5.7, 13.501], [1.996, 5.7, 13.502], [1.998, 2.408, 13.572], [6.0, 2.408, 13.572], [-0.006, 8.394, 13.57], [3.996, 8.394, 13.57], [-0.004, 3.937, 14.628], [3.998, 3.937, 14.628], [5.997, 9.906, 14.64], [1.995, 9.906, 14.64], [5.997, 0.249, 15.206], [1.995, 0.248, 15.206], [7.998, 6.234, 15.301], [3.996, 6.234, 15.302], [1.996, 7.772, 16.383], [-0.005, 1.759, 16.376], [3.997, 1.759, 16.376], [5.998, 7.772, 16.383], [-0.006, 10.49, 16.526], [3.997, 10.49, 16.526], [1.995, 4.486, 16.56], [5.998, 4.486, 16.56], [1.995, 0.01, 17.661], [5.998, 0.011, 17.661], [3.998, 6.024, 17.699], [7.998, 6.024, 17.699], [1.996, 2.327, 18.233], [5.999, 2.328, 18.235], [3.998, 8.354, 18.239], [-0.006, 8.354, 18.241], [1.995, 9.883, 19.384], [5.999, 9.884, 19.384], [4.0, 3.854, 19.373], [-0.006, 3.854, 19.373], [1.994, 6.601, 19.51], [5.998, 6.6, 19.519], [3.996, 0.578, 19.495], [7.998, 0.578, 19.496], [1.995, 2.095, 20.643], [5.999, 2.098, 20.646], [3.998, 8.136, 20.645], [7.997, 8.137, 20.65], [1.996, 4.419, 21.179], [5.999, 4.425, 21.196], [3.997, 10.459, 21.215], [-0.007, 10.463, 21.213]]}, "structure_relaxed_in_r2scan": {"lattice_angstrom": [[8.005, 0.0, 0.0], [0.0, 12.007, 0.0], [2.004, -5.451, 39.095]], "species": ["Sc", "Sc", "Sc", "Sc", "Sc", "Sc", "Sc", "Sc", "Si", "Si", "Si", "Si", "Si", "Si", "Si", "Si", "Sc", "Sc", "Sc", "Sc", "Sc", "Sc", "Sc", "Sc", "Be", "Te", "Te", "Te", "Te", "Te", "Te", "Sc", "Be", "Be", "Be", "Be", "Be", "Te", "Te", "Te", "Te", "Te", "Te", "Be", "Be", "Be", "Be", "Be", "Be", "Te", "Te", "Te", "Te", "Te", "Te", "Be", "Be", "Be", "Be", "Be", "Be", "Te", "Te", "Te", "Te", "Te", "Te", "Be", "Be", "Be", "Be", "Be", "Be", "Te", "Te", "Te", "Te", "Te", "Te", "Be", "Be", "Be", "Be", "Be", "Be", "Te", "Te", "Te", "Te", "Te", "Te", "Be", "Be", "Be", "Be", "Be", "Be", "Te", "Te", "Te", "Te", "Te", "Te", "Be", "Be", "Be", "Be", "Be", "Be", "Te", "Te", "Te", "Te", "Te", "Te", "Be", "Be", "Be", "Be", "Be", "Be", "Te", "Te", "Te", "Te", "Te", "Te", "Sc", "Sc", "Sc", "Sc", "Sc", "Sc", "Sc", "Sc", "Si", "Si", "Si", "Si", "Si", "Si", "Si", "Si", "Sc", "Sc", "Sc", "Sc", "Sc", "Sc", "Sc", "Sc", "Si", "Si", "Si", "Si", "Si", "Si", "Si", "Si", "Sc", "Sc", "Sc", "Sc", "Sc", "Sc", "Sc", "Sc", "Si", "Si", "Si", "Si", "Si", "Si", "Si", "Si"], "cartesian_positions_angstrom": [[1.979, 11.442, -16.771], [6.014, 11.444, -16.765], [7.992, 5.455, -16.639], [3.996, 5.454, -16.639], [7.996, 2.207, -16.595], [3.991, 2.191, -16.566], [1.998, 8.179, -16.544], [5.992, 8.178, -16.543], [7.999, 9.716, -15.492], [3.996, 9.713, -15.441], [1.989, 3.688, -15.413], [5.991, 3.702, -15.394], [8.007, 0.021, -14.905], [3.989, 0.026, -14.874], [1.995, 6.026, -14.749], [5.992, 6.034, -14.716], [6.024, 1.505, -13.838], [1.966, 1.514, -13.754], [3.98, 7.581, -13.732], [8.014, 7.561, -13.742], [3.991, 4.257, -13.666], [7.986, 4.276, -13.658], [1.93, 10.345, -13.692], [6.062, 10.338, -13.686], [3.992, 11.912, -12.684], [7.896, 1.946, -11.634], [4.147, 2.007, -11.603], [0.007, 9.79, -11.468], [3.985, 9.827, -11.45], [3.956, 5.942, -11.221], [0.026, 5.958, -11.216], [1.931, 3.735, -11.064], [6.042, 9.925, -9.986], [6.065, 1.961, -9.955], [1.955, 10.038, -9.899], [5.995, 5.924, -9.844], [1.994, 6.148, -9.713], [2.001, 0.066, -8.631], [6.011, 11.951, -8.594], [5.997, 7.977, -8.496], [6.011, 3.928, -8.482], [1.999, 8.103, -8.422], [2.008, 4.09, -8.314], [3.94, 11.973, -7.179], [0.067, 11.978, -7.173], [4.019, 8.027, -7.044], [7.982, 8.027, -7.046], [4.05, 3.992, -7.012], [7.97, 3.994, -7.01], [4.004, 1.962, -5.676], [4.02, 6.014, -5.643], [4.011, 10.025, -5.662], [-0.0, 1.964, -5.672], [-0.017, 6.015, -5.643], [-0.009, 10.026, -5.662], [6.004, 10.006, -4.245], [6.004, 2.001, -4.245], [6.004, 6.004, -4.245], [2.001, 10.006, -4.245], [2.001, 2.001, -4.245], [2.001, 6.004, -4.245], [6.004, 12.007, -2.83], [6.004, 4.002, -2.83], [6.004, 8.005, -2.83], [2.001, 12.007, -2.83], [2.001, 4.002, -2.83], [2.001, 8.005, -2.83], [0.0, 8.005, -1.415], [0.0, 0.0, -1.415], [0.0, 4.002, -1.415], [4.002, 8.005, -1.415], [4.002, 0.0, -1.415], [4.002, 4.002, -1.415], [0.0, 10.006, 0.0], [0.0, 2.001, 0.0], [0.0, 6.004, 0.0], [4.002, 10.006, 0.0], [4.002, 2.001, 0.0], [4.002, 6.004, 0.0], [2.001, 6.004, 1.415], [2.001, 10.006, 1.415], [2.001, 2.001, 1.415], [6.004, 6.004, 1.415], [6.004, 10.006, 1.415], [6.004, 2.001, 1.415], [2.001, 8.005, 2.83], [2.001, 12.007, 2.83], [2.001, 4.002, 2.83], [6.004, 8.005, 2.83], [6.004, 12.007, 2.83], [6.004, 4.002, 2.83], [4.002, 4.002, 4.245], [4.002, 8.005, 4.245], [4.002, 0.0, 4.245], [8.005, 4.002, 4.245], [8.005, 8.005, 4.245], [8.005, 0.0, 4.245], [4.002, 5.986, 5.653], [4.003, 10.01, 5.652], [4.002, 2.012, 5.66], [-0.0, 5.986, 5.653], [0.0, 10.01, 5.652], [8.005, 2.012, 5.66], [2.001, 10.012, 7.068], [2.001, 5.978, 7.066], [6.003, 10.012, 7.068], [6.003, 5.978, 7.066], [6.003, 2.008, 7.079], [2.001, 2.008, 7.079], [6.003, 7.977, 8.429], [2.001, 7.977, 8.428], [2.001, 0.02, 8.472], [6.004, 0.02, 8.472], [1.999, 3.994, 8.543], [6.002, 3.994, 8.543], [8.004, 7.97, 9.819], [4.002, 7.971, 9.82], [-0.0, 0.01, 9.886], [4.002, 0.011, 9.885], [4.0, 3.995, 9.966], [8.002, 3.995, 9.966], [0.012, 9.963, 11.145], [4.014, 9.964, 11.145], [-0.004, 6.069, 11.357], [3.999, 6.069, 11.358], [4.0, 1.942, 11.419], [-0.003, 1.942, 11.419], [3.997, 11.62, 13.477], [8.001, 11.62, 13.472], [6.0, 5.665, 13.508], [1.997, 5.663, 13.506], [1.998, 2.398, 13.586], [6.0, 2.398, 13.588], [-0.005, 8.408, 13.608], [3.999, 8.41, 13.604], [-0.003, 3.913, 14.647], [3.998, 3.911, 14.647], [5.999, 9.922, 14.634], [1.997, 9.919, 14.635], [6.001, 0.251, 15.211], [1.996, 0.249, 15.21], [8.002, 6.223, 15.295], [3.998, 6.221, 15.295], [1.996, 7.752, 16.378], [-0.004, 1.753, 16.404], [3.998, 1.751, 16.398], [5.999, 7.749, 16.375], [-0.004, 10.503, 16.502], [3.998, 10.509, 16.511], [1.998, 4.485, 16.559], [5.998, 4.483, 16.554], [1.997, 0.012, 17.696], [5.999, 0.012, 17.698], [3.999, 6.023, 17.717], [7.999, 6.02, 17.716], [1.998, 2.333, 18.258], [5.998, 2.334, 18.258], [3.999, 8.367, 18.23], [-0.006, 8.362, 18.232], [1.994, 9.891, 19.404], [6.001, 9.89, 19.406], [4.002, 3.857, 19.41], [-0.007, 3.856, 19.41], [1.995, 6.63, 19.508], [6.0, 6.629, 19.517], [3.999, 0.604, 19.504], [8.0, 0.608, 19.516], [1.999, 2.118, 20.684], [5.998, 2.126, 20.69], [4.0, 8.166, 20.655], [7.997, 8.167, 20.659], [1.997, 4.452, 21.192], [6.001, 4.466, 21.221], [3.999, 10.487, 21.24], [-0.007, 10.496, 21.226]]}}, {"contact_face": "(110)", "contact_strains_percent": [0.7, -2.3], "area_angstrom2": 96.1, "formula": "Be47Sc39Si30Te55", "electron_barrier_eV": 1.43, "hole_barrier_eV": 0.98, "interface_energy_J_per_m2": 0.47, "rough_electron_barriers_at_the_semiconductors_upper_and_lower_faces_from_the_field_in_its_middle_eV": [1.84, 1.02], "k_mesh": [4, 4, 1], "largest_force_eV_per_angstrom": 0.078, "relaxation_settled": true, "thickest_mixed_layer_angstrom": 0.0, "contact_atoms": 69, "contact_atoms_over_3.6_angstrom_from_the_semiconductors": 50, "structure_from_the_learned_potential": {"lattice_angstrom": [[4.002, 8.005, 0.0], [-8.005, 8.005, 0.0], [0.503, -4.54, 38.452]], "species": ["Si", "Si", "Si", "Si", "Si", "Si", "Si", "Si", "Si", "Si", "Sc", "Sc", "Sc", "Sc", "Sc", "Sc", "Sc", "Sc", "Sc", "Sc", "Te", "Te", "Te", "Te", "Te", "Te", "Te", "Be", "Be", "Be", "Be", "Be", "Be", "Te", "Te", "Te", "Te", "Te", "Te", "Be", "Be", "Be", "Be", "Be", "Be", "Te", "Te", "Te", "Te", "Te", "Te", "Be", "Be", "Be", "Be", "Be", "Be", "Te", "Te", "Te", "Te", "Te", "Te", "Be", "Be", "Be", "Be", "Be", "Be", "Te", "Te", "Te", "Te", "Te", "Te", "Be", "Be", "Be", "Be", "Be", "Be", "Te", "Te", "Te", "Te", "Te", "Te", "Be", "Be", "Be", "Be", "Be", "Be", "Te", "Te", "Te", "Te", "Te", "Te", "Be", "Be", "Be", "Be", "Be", "Be", "Te", "Te", "Te", "Te", "Te", "Te", "Be", "Be", "Be", "Be", "Be", "Te", "Te", "Te", "Te", "Te", "Te", "Sc", "Sc", "Sc", "Sc", "Sc", "Sc", "Sc", "Sc", "Sc", "Si", "Si", "Si", "Si", "Si", "Si", "Si", "Si", "Si", "Si", "Sc", "Sc", "Sc", "Sc", "Sc", "Sc", "Sc", "Sc", "Sc", "Sc", "Si", "Si", "Si", "Si", "Si", "Si", "Si", "Si", "Si", "Si", "Sc", "Sc", "Sc", "Sc", "Sc", "Sc", "Sc", "Sc", "Sc", "Sc"], "cartesian_positions_angstrom": [[-3.006, 12.067, -16.093], [-3.807, 5.684, -16.05], [-6.284, 10.418, -16.04], [-0.591, 7.233, -16.022], [2.565, 8.854, -16.002], [-6.113, 6.215, -15.499], [0.291, 9.389, -15.413], [-2.819, 7.813, -15.429], [-5.353, 12.547, -15.413], [-0.507, 3.002, -15.396], [-4.023, 10.074, -14.59], [-0.763, 11.718, -14.439], [1.579, 6.848, -14.416], [-1.641, 5.277, -14.409], [-7.328, 8.438, -14.35], [-4.478, 6.948, -13.574], [-3.584, 13.182, -13.567], [1.952, 10.058, -13.414], [1.113, 3.588, -13.32], [-1.132, 8.474, -13.318], [-2.553, 10.916, -12.313], [-5.406, 9.2, -12.27], [0.002, 6.017, -11.881], [-3.902, 5.622, -11.28], [-0.287, 2.231, -11.185], [-4.081, 14.395, -11.216], [0.268, 9.74, -11.136], [-1.788, 10.134, -9.99], [-6.234, 9.893, -9.98], [-1.953, 5.974, -9.951], [1.956, 6.044, -9.924], [-5.985, 6.007, -9.927], [2.0, 9.995, -9.572], [-2.016, 8.046, -8.631], [-5.994, 11.97, -8.628], [-2.007, 12.027, -8.51], [-5.987, 7.992, -8.506], [-1.964, 4.079, -8.393], [1.974, 7.928, -8.367], [-4.02, 11.986, -7.114], [-3.978, 8.029, -7.111], [0.058, 3.995, -7.06], [-0.063, 8.018, -7.058], [-0.016, 12.055, -7.042], [-7.977, 7.955, -7.033], [0.014, 1.986, -5.669], [-0.001, 6.004, -5.664], [-0.012, 10.024, -5.669], [-4.005, 6.044, -5.667], [-4.001, 10.006, -5.688], [-3.995, 13.964, -5.664], [-2.001, 14.008, -4.245], [-6.004, 10.006, -4.245], [2.001, 6.004, -4.245], [-2.001, 2.001, -4.245], [-2.001, 6.004, -4.245], [-2.001, 10.006, -4.245], [-6.004, 8.005, -2.83], [-6.004, 12.007, -2.83], [2.001, 8.005, -2.83], [-2.001, 4.002, -2.83], [-2.001, 8.005, -2.83], [-2.001, 12.007, -2.83], [-4.002, 4.002, -1.415], [-4.002, 8.005, -1.415], [-4.002, 12.007, -1.415], [0.0, 0.0, -1.415], [0.0, 4.002, -1.415], [0.0, 8.005, -1.415], [-4.002, 6.004, 0.0], [-4.002, 10.006, 0.0], [-4.002, 14.008, 0.0], [0.0, 2.001, 0.0], [0.0, 6.004, 0.0], [0.0, 10.006, 0.0], [-2.001, 2.001, 1.415], [-2.001, 6.004, 1.415], [-2.001, 10.006, 1.415], [-6.004, 6.004, 1.415], [-6.004, 10.006, 1.415], [2.001, 6.004, 1.415], [-2.001, 4.002, 2.83], [-2.001, 8.005, 2.83], [-2.001, 12.007, 2.83], [-6.004, 8.005, 2.83], [-6.004, 12.007, 2.83], [2.001, 8.005, 2.83], [0.0, 0.0, 4.245], [0.0, 4.002, 4.245], [0.0, 8.005, 4.245], [-4.002, 4.002, 4.245], [-4.002, 8.005, 4.245], [-4.002, 12.007, 4.245], [-0.039, 1.994, 5.681], [-0.018, 6.007, 5.637], [0.02, 9.996, 5.691], [-3.97, 6.004, 5.64], [-3.987, 9.996, 5.682], [-4.016, 14.019, 5.631], [-1.992, 13.947, 6.989], [1.974, 6.051, 7.01], [-6.028, 10.02, 7.035], [-1.986, 5.888, 7.107], [-1.969, 10.06, 7.127], [-2.014, 2.048, 7.191], [1.945, 4.073, 8.384], [-6.027, 7.955, 8.419], [-1.875, 12.089, 8.474], [-1.922, 7.92, 8.501], [-2.089, 3.992, 8.631], [1.98, 7.934, 8.622], [-3.971, 12.164, 9.511], [-3.986, 8.09, 9.685], [-0.025, 4.086, 9.801], [-3.951, 15.92, 9.905], [-0.039, 7.742, 10.07], [-3.944, 10.199, 10.815], [0.201, 1.994, 11.229], [-3.836, 13.824, 11.544], [-0.094, 9.738, 11.586], [-0.084, 5.658, 11.667], [-4.156, 6.854, 11.786], [-2.914, 4.547, 12.809], [-2.325, 11.203, 12.87], [3.05, 8.072, 12.959], [-5.52, 9.429, 12.969], [-5.969, 6.309, 13.953], [-5.255, 12.786, 13.94], [-2.589, 7.916, 13.97], [-0.284, 3.165, 13.98], [0.472, 9.562, 14.273], [-0.674, 11.897, 14.915], [-3.835, 10.204, 14.913], [-7.095, 8.566, 14.942], [-1.478, 5.465, 14.97], [1.656, 7.062, 14.993], [-6.136, 10.742, 15.518], [-2.985, 12.366, 15.521], [-3.728, 5.969, 15.577], [2.715, 9.156, 15.625], [-0.562, 7.536, 15.681], [-4.103, 14.633, 16.604], [-2.481, 3.458, 16.609], [-4.879, 8.246, 16.569], [0.72, 5.021, 16.62], [-1.698, 9.868, 16.602], [1.16, 8.188, 17.677], [-1.273, 12.979, 17.644], [0.379, 1.78, 17.668], [-2.072, 6.556, 17.693], [-4.457, 11.367, 17.637], [-0.003, 10.483, 18.694], [-6.404, 7.269, 18.688], [-0.795, 4.071, 18.706], [-3.208, 8.872, 18.697], [2.403, 5.665, 18.699], [-2.269, 10.994, 19.297], [3.346, 7.788, 19.294], [-3.069, 4.586, 19.293], [-5.461, 9.386, 19.294], [0.151, 6.194, 19.292], [-3.433, 13.284, 20.331], [-1.794, 2.089, 20.326], [-4.23, 6.873, 20.331], [1.401, 3.686, 20.344], [-0.995, 8.504, 20.31], [1.822, 6.835, 21.41], [-0.567, 11.631, 21.39], [-6.992, 8.417, 21.394], [-1.355, 5.236, 21.366], [-3.813, 10.017, 21.403]]}, "structure_relaxed_in_r2scan": {"lattice_angstrom": [[4.002, 8.005, 0.0], [-8.005, 8.005, 0.0], [0.501, -4.549, 38.457]], "species": ["Si", "Si", "Si", "Si", "Si", "Si", "Si", "Si", "Si", "Si", "Sc", "Sc", "Sc", "Sc", "Sc", "Sc", "Sc", "Sc", "Sc", "Sc", "Te", "Te", "Te", "Te", "Te", "Te", "Te", "Be", "Be", "Be", "Be", "Be", "Be", "Te", "Te", "Te", "Te", "Te", "Te", "Be", "Be", "Be", "Be", "Be", "Be", "Te", "Te", "Te", "Te", "Te", "Te", "Be", "Be", "Be", "Be", "Be", "Be", "Te", "Te", "Te", "Te", "Te", "Te", "Be", "Be", "Be", "Be", "Be", "Be", "Te", "Te", "Te", "Te", "Te", "Te", "Be", "Be", "Be", "Be", "Be", "Be", "Te", "Te", "Te", "Te", "Te", "Te", "Be", "Be", "Be", "Be", "Be", "Be", "Te", "Te", "Te", "Te", "Te", "Te", "Be", "Be", "Be", "Be", "Be", "Be", "Te", "Te", "Te", "Te", "Te", "Te", "Be", "Be", "Be", "Be", "Be", "Te", "Te", "Te", "Te", "Te", "Te", "Sc", "Sc", "Sc", "Sc", "Sc", "Sc", "Sc", "Sc", "Sc", "Si", "Si", "Si", "Si", "Si", "Si", "Si", "Si", "Si", "Si", "Sc", "Sc", "Sc", "Sc", "Sc", "Sc", "Sc", "Sc", "Sc", "Sc", "Si", "Si", "Si", "Si", "Si", "Si", "Si", "Si", "Si", "Si", "Sc", "Sc", "Sc", "Sc", "Sc", "Sc", "Sc", "Sc", "Sc", "Sc"], "cartesian_positions_angstrom": [[-3.01, 12.065, -16.082], [-3.814, 5.681, -16.043], [-6.284, 10.419, -16.035], [-0.592, 7.23, -16.017], [2.566, 8.872, -16.0], [-6.116, 6.229, -15.48], [0.29, 9.39, -15.431], [-2.832, 7.815, -15.444], [-5.349, 12.556, -15.42], [-0.512, 3.014, -15.406], [-4.041, 10.087, -14.58], [-0.771, 11.724, -14.441], [1.567, 6.887, -14.396], [-1.643, 5.29, -14.404], [-7.347, 8.476, -14.314], [-4.435, 6.918, -13.576], [-3.594, 13.175, -13.573], [1.94, 10.062, -13.443], [1.137, 3.588, -13.348], [-1.152, 8.455, -13.351], [-2.556, 10.928, -12.309], [-5.386, 9.161, -12.256], [0.001, 6.01, -11.853], [-3.931, 5.664, -11.225], [-0.266, 2.165, -11.184], [-4.053, 14.366, -11.187], [0.25, 9.796, -11.118], [-1.802, 10.148, -9.996], [-6.219, 9.888, -9.991], [-1.95, 5.968, -9.965], [1.964, 6.05, -9.946], [-5.99, 6.01, -9.893], [2.006, 9.988, -9.598], [-2.019, 8.049, -8.63], [-5.994, 11.969, -8.628], [-2.008, 12.023, -8.483], [-5.993, 8.003, -8.481], [-1.961, 4.067, -8.398], [1.974, 7.933, -8.37], [-4.021, 11.988, -7.111], [-3.98, 8.026, -7.109], [0.056, 3.991, -7.068], [-0.061, 8.019, -7.067], [-0.006, 12.05, -7.046], [-7.986, 7.958, -7.034], [0.012, 1.988, -5.662], [-0.002, 6.004, -5.662], [-0.011, 10.022, -5.664], [-4.004, 6.04, -5.662], [-4.002, 10.008, -5.678], [-3.999, 13.97, -5.657], [-2.001, 14.008, -4.245], [-6.004, 10.006, -4.245], [2.001, 6.004, -4.245], [-2.001, 2.001, -4.245], [-2.001, 6.004, -4.245], [-2.001, 10.006, -4.245], [-6.004, 8.005, -2.83], [-6.004, 12.007, -2.83], [2.001, 8.005, -2.83], [-2.001, 4.002, -2.83], [-2.001, 8.005, -2.83], [-2.001, 12.007, -2.83], [-4.002, 4.002, -1.415], [-4.002, 8.005, -1.415], [-4.002, 12.007, -1.415], [0.0, 0.0, -1.415], [0.0, 4.002, -1.415], [0.0, 8.005, -1.415], [-4.002, 6.004, 0.0], [-4.002, 10.006, 0.0], [-4.002, 14.008, 0.0], [0.0, 2.001, 0.0], [0.0, 6.004, 0.0], [0.0, 10.006, 0.0], [-2.001, 2.001, 1.415], [-2.001, 6.004, 1.415], [-2.001, 10.006, 1.415], [-6.004, 6.004, 1.415], [-6.004, 10.006, 1.415], [2.001, 6.004, 1.415], [-2.001, 4.002, 2.83], [-2.001, 8.005, 2.83], [-2.001, 12.007, 2.83], [-6.004, 8.005, 2.83], [-6.004, 12.007, 2.83], [2.001, 8.005, 2.83], [0.0, 0.0, 4.245], [0.0, 4.002, 4.245], [0.0, 8.005, 4.245], [-4.002, 4.002, 4.245], [-4.002, 8.005, 4.245], [-4.002, 12.007, 4.245], [-0.028, 1.992, 5.665], [-0.015, 6.012, 5.632], [0.013, 10.0, 5.677], [-3.973, 6.008, 5.636], [-3.985, 9.997, 5.673], [-4.015, 14.021, 5.624], [-1.993, 13.965, 6.99], [1.979, 6.05, 7.018], [-6.02, 10.022, 7.036], [-1.982, 5.903, 7.102], [-1.974, 10.065, 7.122], [-2.006, 2.038, 7.16], [1.952, 4.073, 8.384], [-6.029, 7.97, 8.422], [-1.883, 12.101, 8.454], [-1.926, 7.937, 8.499], [-2.07, 3.982, 8.57], [1.982, 7.946, 8.608], [-3.97, 12.182, 9.534], [-3.99, 8.108, 9.699], [-0.03, 4.076, 9.785], [-3.953, 15.923, 9.918], [-0.033, 7.757, 10.079], [-3.908, 10.223, 10.821], [0.218, 2.015, 11.242], [-3.834, 13.853, 11.526], [-0.003, 9.838, 11.55], [-0.107, 5.676, 11.596], [-4.163, 6.877, 11.803], [-2.974, 4.581, 12.908], [-2.298, 11.171, 12.914], [3.089, 8.084, 12.975], [-5.515, 9.428, 12.969], [-5.976, 6.28, 13.957], [-5.239, 12.778, 13.93], [-2.625, 7.877, 14.036], [-0.282, 3.189, 13.998], [0.445, 9.516, 14.246], [-0.691, 11.878, 14.95], [-3.843, 10.196, 14.921], [-7.088, 8.561, 14.938], [-1.444, 5.458, 14.973], [1.636, 7.032, 14.957], [-6.134, 10.737, 15.514], [-2.999, 12.365, 15.539], [-3.733, 5.964, 15.592], [2.696, 9.15, 15.603], [-0.569, 7.546, 15.691], [-4.119, 14.663, 16.603], [-2.484, 3.466, 16.606], [-4.889, 8.247, 16.578], [0.711, 5.026, 16.641], [-1.711, 9.875, 16.621], [1.166, 8.175, 17.669], [-1.273, 12.961, 17.647], [0.377, 1.757, 17.661], [-2.066, 6.549, 17.697], [-4.456, 11.344, 17.647], [0.0, 10.471, 18.696], [-6.411, 7.256, 18.683], [-0.799, 4.054, 18.704], [-3.209, 8.86, 18.702], [2.406, 5.656, 18.689], [-2.274, 10.996, 19.311], [3.342, 7.794, 19.303], [-3.073, 4.59, 19.302], [-5.47, 9.386, 19.311], [0.148, 6.195, 19.3], [-3.442, 13.291, 20.332], [-1.805, 2.098, 20.34], [-4.24, 6.878, 20.33], [1.394, 3.694, 20.344], [-1.008, 8.51, 20.316], [1.837, 6.801, 21.395], [-0.555, 11.607, 21.386], [-6.982, 8.384, 21.39], [-1.348, 5.207, 21.353], [-3.802, 9.992, 21.396]]}}], "notes_on_the_results": {"notes": ["in cells 1 and 2 the two interfaces together are rich in the semiconductor's anions, as the search could choose among a face's endings and add atoms; a real contact with fewer to draw on could have another barrier", "in 1 of its 2 cells the two crystals have mixed, so the interface isn't abrupt: the barrier there is that of the mixed layer found, and not of the contact's own crystal and face, and the interface energy includes the heat of that reaction, as far as this thin cell and short search let it go", "the search could add or remove atoms at the chemical potentials given, as if from a reservoir, and the interface energy includes what that gained; had the two crystals been their only source, with pure elements left over, the same cells would give 1.19 J/m², or less if those elements reacted in turn"]}, "run_times": ["structure search with the learned potential PET-MAD, 5 runs (110 to 180 atoms): 501 to 584 s each on 16 vCPUs (AMD EPYC, Intel Xeon).", "r²SCAN relaxation in our DFT code, 2 runs (171 to 175 atoms): 198 to 200 s each on 16 vCPUs (AMD EPYC).", "r²SCAN single point in our DFT code (175 atoms): 760 s on 16 vCPUs (AMD EPYC).", "r²SCAN single point in our DFT code (171 atoms): 266 s on 60 vCPUs (AMD EPYC)."]}